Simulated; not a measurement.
{"film": "amorphous In–Ga–Zn oxide (In:Ga:Zn = 3:2:1)", "defect": "none", "method": "Plane-wave PAW DFT in VASP 6.6.1, with the potentials In_d, Ga_d_GW, Zn, O and H, at 450 eV, in a periodic amorphous cell of about 72 metal atoms, made self-consistent at the one k-point (¼, ¼, ¼). Each run begins with a rough one in PBEsol, which in a charged cell gives a BRMIX warning, as it starts from neutral atoms. Every run is a single point at a structure that r²SCAN relaxed in our DFT code, in a cell that a learned potential had quenched. r²SCAN and LAK are meta-GGAs, and HSE06 is a screened hybrid. A quadrupole coupling, as NMR sees it, is C_Q = eQV_zz/h, where V_zz is the largest principal value in size of the electric field gradient at the nucleus, with the atoms at rest and no spin. η is that tensor's asymmetry, from 0 to 1, and near 1 the sign of C_Q means little. Q is 2.85783 for ²H, −25.58 for ¹⁷O, 772 for ¹¹⁵In, 107 for ⁷¹Ga and 122 for ⁶⁷Zn, in mb (Pyykkö, Mol. Phys. 116, 1328, 2018), the last good to 8%. The cores are frozen, so their polarisation is left out. Semicore r²SCAN frees the s and p shells under the metals' d shells, with their _sv_GW potentials at 520 eV. In, Ga and Zn count as bonded to O within 2.65, 2.35 and 2.5 Å, and to H within 2.45, 2.2 and 2.25, and H to O within 1.3.", "film's_making": "The film is modelled by 8 cubic, periodic and stoichiometric cells of 174 atoms, with no surface and no hydrogen of their own. A learned potential cooled each from a melt, at 10 K/ps from 1,900 to 700 K, at no pressure. r²SCAN relaxed the cells to zero pressure, though a cube keeps a shear stress of about 1 GPa, and aged them: it put a vacancy (neutral, and +2) or a proton at each O, or a hydride beside each metal atom, relaxed, undid that and relaxed again, and kept any form that was over 0.04 eV lower with no O–O or metal–metal bond. A wider search can still find lower ones. A sputtered or ALD film isn't made so, and its structure may differ.", "known_errors": "Against PySCF's r²SCAN with all electrons in 11 small molecules, the gradients at In, Ga and Zn were on average 10 to 12% too small with the usual potentials, and 2 to 4% with semicore ones, which free the next s and p shells. With either they were about 4% too small at O, and 3% too large at H. In four cells of amorphous InGaZnO₄, semicore potentials raised In's by 10%, Ga's by 9% and Zn's by 4%. No value here is corrected for that. In five defects' cells with the usual potentials, a cutoff of 600 eV or four k-points moved an element's in r²SCAN by under 1% on average. No larger cell was tried, and no second code has repeated a film.", "lab_check": "Against seven measured couplings of Zn, Ga and O in crystalline oxides and hydroxides, r²SCAN's median miss was 20%, which misses our bar of 15%, LAK's 20% and HSE06's 18%. r²SCAN's were 20 to 26% too small at three Ga, 43% at the one Zn, and up to 17% too large at three O. With semicore potentials, which we tried afterwards, its median miss was 18%. We found none at In or H, or in a film.", "series": "Quadrupole couplings: perfect cells of amorphous In–Ga–Zn oxide (In:Ga:Zn = 3:2:1)", "cell": {"name": "cell 8", "atoms": "In36 Ga24 Zn12 O102", "side_Å": 13.08, "film's_density_g/cm³": 6.15}, "¹¹⁵In": {"columns": "the atom (and its neighbours), its shortest and longest bonds in Å, C_Q in MHz in r²SCAN, LAK, HSE06 and semicore r²SCAN, and η in r²SCAN", "rows": ["0 (6 O) 2.09 2.28 -195 -194 -204 -203 0.55", "1 (6 O) 2.12 2.64 208 207 217 222 0.34", "2 (6 O) 2.02 2.60 314 311 331 335 0.78", "3 (6 O) 2.08 2.54 273 270 287 291 0.28", "4 (5 O) 2.03 2.28 256 255 271 272 0.46", "5 (5 O) 2.10 2.39 160 157 171 170 0.26", "6 (5 O) 2.04 2.33 -326 -324 -344 -362 0.37", "7 (5 O) 2.09 2.21 -130 -129 -134 -134 0.63", "8 (6 O) 2.07 2.43 189 188 199 209 0.71", "9 (6 O) 2.07 2.26 147 145 155 161 0.71", "10 (5 O) 2.06 2.46 -292 -288 -313 -324 0.81", "11 (6 O) 2.10 2.32 -160 -159 -167 -171 0.49", "12 (6 O) 2.07 2.41 -206 -204 -214 215 0.97", "13 (6 O) 2.13 2.32 192 190 200 205 0.39", "14 (5 O) 2.06 2.22 -164 -163 -175 -181 0.76", "15 (6 O) 2.15 2.30 136 132 144 153 0.06", "16 (6 O) 2.11 2.39 245 242 258 274 0.67", "17 (5 O) 2.06 2.20 174 173 183 182 0.94", "18 (6 O) 2.15 2.36 -243 -239 -257 -261 0.65", "19 (6 O) 2.08 2.28 199 198 208 202 0.48", "20 (6 O) 2.10 2.36 243 241 253 260 0.16", "21 (5 O) 2.01 2.35 -301 -298 -318 -326 0.73", "22 (6 O) 2.11 2.24 -96 -96 -101 -103 0.45", "23 (6 O) 2.04 2.32 -286 -286 -298 -302 0.76", "24 (6 O) 2.06 2.41 -249 -248 -264 -279 0.45", "25 (6 O) 2.10 2.34 180 178 190 195 0.84", "26 (5 O) 2.11 2.17 211 209 220 245 0.31", "27 (6 O) 2.09 2.37 -133 -132 -140 -147 0.85", "28 (5 O) 2.06 2.20 282 279 301 316 0.51", "29 (6 O) 2.10 2.57 260 257 272 296 0.07", "30 (6 O) 2.09 2.57 -198 -195 -207 -213 0.60", "31 (5 O) 2.06 2.27 378 374 396 433 0.54", "32 (4 O) 2.00 2.17 -435 -432 -463 -468 0.72", "33 (5 O) 2.06 2.47 -126 -125 -135 -139 0.20", "34 (5 O) 2.05 2.26 -140 -139 -146 148 0.74", "35 (5 O) 2.04 2.17 -212 -211 -225 -235 0.87"], "mean_size_of_C_Q_MHz": {"all": {"r²SCAN": 221, "LAK": 219, "HSE06": 232, "semicore r²SCAN": 240}, "the 14 with 5 O": {"r²SCAN": 225, "LAK": 223, "HSE06": 238, "semicore r²SCAN": 248}, "the 21 with 6 O": {"r²SCAN": 207, "LAK": 205, "HSE06": 218, "semicore r²SCAN": 224}}}, "⁷¹Ga": {"columns": "the atom (and its neighbours), its shortest and longest bonds in Å, C_Q in MHz in r²SCAN, LAK, HSE06 and semicore r²SCAN, and η in r²SCAN", "rows": ["36 (4 O) 1.80 1.91 20.7 20.8 21.4 22.7 0.47", "37 (4 O) 1.81 1.91 21.5 21.6 22.3 23.5 0.88", "38 (4 O) 1.82 1.88 14.8 14.7 15.3 16.4 0.93", "39 (4 O) 1.83 1.89 -18.7 -18.8 -19.6 -20.0 0.61", "40 (5 O) 1.82 2.07 -17.4 -17.5 -18.0 -18.8 0.42", "41 (5 O) 1.89 2.07 6.6 6.5 6.8 7.4 0.65", "42 (4 O) 1.78 1.87 -15.2 -15.2 -15.9 -16.5 0.56", "43 (4 O) 1.80 1.88 -15.5 -15.5 -16.1 -17.2 0.98", "44 (4 O) 1.82 1.89 10.5 10.6 11.0 12.1 0.72", "45 (5 O) 1.87 1.99 -13.9 -14.0 -14.3 -15.1 0.15", "46 (4 O) 1.82 1.83 10.0 10.0 10.3 10.9 0.09", "47 (4 O) 1.82 1.90 21.3 21.3 22.1 23.0 0.12", "48 (5 O) 1.88 2.00 8.0 7.9 8.2 8.9 0.59", "49 (5 O) 1.90 1.99 20.5 20.7 21.0 23.1 0.38", "50 (5 O) 1.86 2.20 3.2 3.3 -3.3 -4.2 1.00", "51 (4 O) 1.83 1.92 19.0 19.1 19.7 20.8 0.76", "52 (5 O) 1.86 2.16 -17.7 -17.9 -18.4 -19.3 0.42", "53 (5 O) 1.84 2.09 17.1 17.4 17.7 17.7 0.90", "54 (5 O) 1.87 2.01 -7.5 -7.6 -7.9 -8.2 0.36", "55 (4 O) 1.83 1.89 15.3 15.5 16.0 16.7 0.23", "56 (4 O) 1.83 1.95 23.9 23.9 24.7 26.2 0.71", "57 (4 O) 1.84 1.93 8.1 8.2 8.6 9.3 0.14", "58 (4 O) 1.81 1.89 14.3 14.3 15.0 15.5 0.89", "59 (4 O) 1.84 1.87 8.9 8.9 9.2 9.9 0.59"], "mean_size_of_C_Q_MHz": {"all": {"r²SCAN": 14.6, "LAK": 14.6, "HSE06": 15.1, "semicore r²SCAN": 16.0}, "the 15 with 4 O": {"r²SCAN": 15.8, "LAK": 15.9, "HSE06": 16.5, "semicore r²SCAN": 17.4}, "the 9 with 5 O": {"r²SCAN": 12.4, "LAK": 12.5, "HSE06": 12.9, "semicore r²SCAN": 13.6}}}, "⁶⁷Zn": {"columns": "the atom (and its neighbours), its shortest and longest bonds in Å, C_Q in MHz in r²SCAN, LAK, HSE06 and semicore r²SCAN, and η in r²SCAN", "rows": ["60 (5 O) 1.89 2.48 -33.1 -33.6 -34.4 -33.9 0.51", "61 (4 O) 1.89 2.05 -23.0 -23.4 -24.0 -23.6 0.42", "62 (4 O) 1.97 2.04 -19.3 -19.6 -20.1 -20.6 0.51", "63 (5 O) 1.92 2.37 13.9 14.3 14.4 14.2 0.69", "64 (4 O) 1.90 2.03 -22.1 -22.2 -23.5 -23.3 0.31", "65 (5 O) 1.99 2.21 10.8 11.1 10.7 11.5 0.57", "66 (4 O) 1.93 2.06 -19.9 -20.2 -20.8 -20.7 0.52", "67 (4 O) 1.98 2.07 19.4 19.9 19.7 20.0 0.27", "68 (4 O) 1.89 1.95 16.4 16.8 16.9 16.7 0.82", "69 (4 O) 1.89 2.11 -27.2 -27.4 -28.3 -27.6 0.61", "70 (5 O) 1.90 2.18 8.8 8.9 9.2 8.6 0.38", "71 (4 O) 1.95 2.13 27.1 27.5 27.6 28.7 0.40"], "mean_size_of_C_Q_MHz": {"all": {"r²SCAN": 20.1, "LAK": 20.4, "HSE06": 20.8, "semicore r²SCAN": 20.8}, "the 8 with 4 O": {"r²SCAN": 21.8, "LAK": 22.1, "HSE06": 22.6, "semicore r²SCAN": 22.7}, "the 4 with 5 O": {"r²SCAN": 16.6, "LAK": 16.9, "HSE06": 17.2, "semicore r²SCAN": 17.1}}}, "¹⁷O": {"columns": "the atom (and its neighbours), its shortest and longest bonds in Å, C_Q in MHz in r²SCAN, LAK, HSE06 and semicore r²SCAN, and η in r²SCAN", "rows": ["72 (In4) 2.13 2.32 2.52 2.31 2.67 2.52 0.23", "73 (Ga2Zn) 1.86 1.90 6.37 6.00 6.54 6.38 0.30", "74 (In3Ga) 1.91 2.30 -1.63 -1.59 -1.63 -1.62 0.76", "75 (InGa2) 1.83 2.11 5.43 5.12 5.59 5.43 0.36", "76 (InGa2) 1.88 2.10 4.14 3.91 4.27 4.14 0.61", "77 (In3Zn) 1.89 2.41 2.43 2.26 2.61 2.43 0.12", "78 (InGa2) 1.84 2.07 4.88 4.52 5.12 4.89 0.33", "79 (In3) 2.01 2.16 4.37 4.01 4.61 4.35 0.66", "80 (InGa2Zn) 1.89 2.13 -2.71 -2.58 -2.77 -2.73 0.71", "81 (In3Ga) 2.07 2.35 -1.80 -1.65 -1.97 -1.78 0.36", "82 (In3) 2.10 2.22 -4.71 -4.54 -4.87 -4.69 0.82", "83 (InZn2) 1.89 2.00 4.39 4.01 4.65 4.39 0.96", "84 (In2GaZn) 1.86 2.48 3.76 -3.52 3.98 3.78 0.97", "85 (In4) 2.08 2.18 -1.95 -1.84 -2.05 -1.93 0.76", "86 (In3) 2.04 2.14 4.87 4.43 5.16 4.88 0.53", "87 (In2Ga2) 1.93 2.46 2.76 2.63 2.87 2.76 0.30", "88 (GaZn2) 1.80 1.95 3.76 3.59 3.89 3.76 0.26", "89 (In2Ga2) 1.89 2.47 3.97 3.83 4.09 3.97 0.81", "90 (In3) 2.06 2.13 4.53 4.19 4.79 4.52 0.70", "91 (InGa2) 1.83 2.17 4.89 4.52 5.14 4.90 0.84", "92 (InGaZn2) 1.89 2.13 2.57 2.39 2.73 2.58 0.66", "93 (InGa2) 1.86 2.27 5.34 4.97 5.58 5.37 0.57", "94 (Ga2Zn) 1.82 1.99 5.29 4.93 5.44 5.30 0.47", "95 (In3) 2.03 2.11 6.18 5.69 6.48 6.17 0.36", "96 (In2GaZn) 1.83 2.37 3.53 3.38 3.67 3.52 0.39", "97 (In2Ga2) 1.91 2.41 3.07 2.89 3.17 3.06 0.46", "98 (InGaZn) 1.92 2.17 3.99 3.78 4.14 3.97 0.63", "99 (InGa2) 1.87 2.10 6.14 5.73 6.38 6.16 0.12", "100 (In3Ga) 1.83 2.57 -1.97 -1.83 2.08 -1.98 0.96", "101 (InGa2Zn) 1.99 2.09 -2.21 -2.07 -2.36 -2.19 0.32", "102 (In3Ga) 1.86 2.54 -2.97 -2.88 -3.02 -2.97 0.43", "103 (In4) 2.20 2.23 -1.95 -1.79 -2.09 -1.95 0.54", "104 (In3) 2.06 2.23 5.85 5.44 6.15 5.85 0.18", "105 (Ga2Zn) 1.81 2.03 5.24 4.85 5.47 5.25 0.45", "106 (InGaZn) 1.83 2.11 4.42 4.13 4.61 4.43 0.94", "107 (InGaZn2) 1.87 2.10 1.40 1.26 1.57 1.41 0.78", "108 (In2Ga) 1.89 2.16 3.83 3.54 4.03 3.82 0.27", "109 (In2GaZn) 1.85 2.43 -3.30 -3.08 -3.41 -3.30 0.65", "110 (InGa2) 1.84 2.15 5.48 5.08 5.72 5.50 0.24", "111 (In4) 2.17 2.23 -2.13 -2.01 -2.23 -2.13 0.18", "112 (In4) 2.16 2.32 2.90 -2.61 3.18 2.90 0.94", "113 (In3Zn) 1.97 2.39 -2.02 -1.92 -2.10 -2.00 0.90", "114 (In2Ga) 2.00 2.18 4.93 4.59 5.18 4.93 0.70", "115 (InGaZn) 1.84 2.06 -3.13 -3.02 -3.27 -3.14 0.68", "116 (In3Ga) 1.95 2.36 1.65 1.59 1.70 1.65 0.32", "117 (InGaZn2) 1.83 2.21 -4.08 -3.93 -4.22 -4.09 0.19", "118 (GaZn2) 1.84 1.97 -4.38 -4.24 -4.47 -4.39 0.61", "119 (In2GaZn) 1.90 2.23 1.81 1.78 1.80 1.80 0.39", "120 (In3Ga) 2.07 2.23 -2.14 1.99 -2.30 -2.12 0.95", "121 (Ga2Zn2) 1.83 2.14 3.64 3.47 3.74 3.64 0.76", "122 (In2Ga) 1.85 2.25 5.05 4.79 5.23 5.05 0.43", "123 (InGa2) 1.91 2.26 5.61 5.38 5.77 5.63 0.37", "124 (In2Ga) 1.82 2.19 5.75 5.39 5.99 5.75 0.23", "125 (In3Zn) 1.97 2.17 2.83 2.65 2.99 2.82 0.95", "126 (InGa2) 1.86 2.15 6.00 5.61 6.24 6.01 0.72", "127 (In3) 2.06 2.15 -4.42 -3.99 -4.69 -4.41 0.78", "128 (In4) 2.18 2.23 -1.92 -1.75 -2.07 -1.91 0.62", "129 (In3Zn) 1.95 2.22 2.14 2.06 2.17 2.12 0.27", "130 (InGaZn) 1.82 2.13 3.21 2.92 3.40 3.22 0.77", "131 (In2Zn) 1.93 2.14 3.91 3.67 4.12 3.91 0.69", "132 (In2Ga) 1.82 2.10 4.15 3.87 4.35 4.15 0.71", "133 (InGa2) 1.78 2.09 5.03 4.59 5.27 5.04 0.63", "134 (In2Ga) 1.89 2.15 4.39 4.06 4.63 4.39 0.32", "135 (In3Zn) 2.09 2.18 2.40 2.18 2.62 2.39 0.82", "136 (In2Ga) 1.88 2.10 3.77 3.39 4.01 3.77 0.56", "137 (Ga2Zn) 1.86 1.99 5.60 5.24 5.84 5.61 0.67", "138 (In2GaZn) 1.86 2.27 2.11 -1.94 2.29 2.12 0.92", "139 (In2Ga) 1.83 2.20 4.58 4.18 4.88 4.60 0.25", "140 (InGa2) 1.83 2.24 4.76 4.35 5.01 4.77 0.53", "141 (GaZn3) 1.88 2.05 -2.15 -2.11 -2.24 -2.16 0.55", "142 (In2Zn) 1.89 2.07 4.19 3.85 4.41 4.18 0.73", "143 (In4) 2.09 2.30 2.83 2.69 2.94 2.80 0.51", "144 (In3Ga) 1.86 2.60 -3.76 -3.50 -3.99 -3.77 0.61", "145 (In2GaZn) 1.87 2.20 -2.78 -2.57 -2.94 -2.77 0.78", "146 (InGa2Zn) 1.87 2.57 2.72 2.63 2.78 2.73 0.85", "147 (In3Zn) 1.98 2.30 -1.11 -0.97 -1.25 -1.09 0.65", "148 (In2Ga2) 1.92 2.30 3.31 3.24 3.33 3.30 0.74", "149 (InGaZn2) 1.82 2.36 -2.86 -2.74 -3.03 -2.89 0.25", "150 (In3Ga) 2.08 2.24 -2.41 -2.23 -2.61 -2.40 0.98", "151 (InGa2) 1.85 2.09 4.78 4.42 5.03 4.79 0.33", "152 (In2Ga2) 2.00 2.28 -2.58 -2.43 -2.75 -2.58 0.36", "153 (In4) 2.10 2.64 3.08 2.73 3.33 3.08 0.30", "154 (Ga2Zn) 1.84 2.00 5.73 5.33 5.95 5.73 0.27", "155 (In3Zn) 2.03 2.27 2.54 2.43 2.69 2.53 0.69", "156 (In2GaZn) 1.96 2.32 -2.57 -2.39 -2.70 -2.57 0.42", "157 (In3) 2.06 2.26 -5.15 -4.81 -5.39 -5.14 0.97", "158 (In3Ga) 1.99 2.28 3.13 -3.03 -3.23 -3.13 1.00", "159 (In4) 2.09 2.33 3.26 3.01 3.49 3.26 0.82", "160 (In3) 2.11 2.20 5.44 5.08 5.70 5.45 0.32", "161 (In2Ga) 1.80 2.09 4.17 3.85 4.39 4.16 0.18", "162 (In2Ga) 1.82 2.18 5.22 4.84 5.45 5.23 0.26", "163 (InGa2) 1.81 2.34 5.28 4.91 5.49 5.30 0.70", "164 (In2GaZn) 1.90 2.26 1.70 1.55 1.81 1.69 0.71", "165 (InGa2Zn) 1.93 2.16 1.04 1.00 1.12 1.03 0.67", "166 (In2Ga) 1.80 2.18 5.28 4.93 5.51 5.29 0.54", "167 (InGaZn) 1.82 2.03 4.20 3.84 4.40 4.20 0.29", "168 (Ga3) 1.83 1.88 5.71 5.26 5.95 5.73 0.24", "169 (In2GaZn) 1.90 2.31 -2.00 -1.86 2.07 -1.98 0.93", "170 (In2GaZn) 1.98 2.11 4.28 4.00 4.47 4.29 0.27", "171 (In2Ga2) 1.86 2.37 -3.09 -2.97 3.15 -3.09 0.98", "172 (In2Ga) 1.80 2.19 4.80 4.42 5.05 4.79 0.49", "173 (In2Ga) 1.82 2.05 4.50 4.12 4.78 4.50 0.63"], "mean_size_of_C_Q_MHz": {"all": {"r²SCAN": 3.71, "LAK": 3.47, "HSE06": 3.89, "semicore r²SCAN": 3.71}, "the 51 with 3 metals": {"r²SCAN": 4.85, "LAK": 4.51, "HSE06": 5.07, "semicore r²SCAN": 4.85}, "the 51 with 4 metals": {"r²SCAN": 2.58, "LAK": 2.43, "HSE06": 2.71, "semicore r²SCAN": 2.58}}}, "run_times": ["r²SCAN ground state, with core levels and field gradients, in VASP (174 atoms): 703 s on 16 vCPUs (Intel Xeon).", "LAK ground state, with core levels and field gradients, in VASP (174 atoms): 873 s on 16 vCPUs (Intel Xeon).", "HSE06 ground state, with core levels and field gradients, in VASP (174 atoms): 2,404 s on 16 vCPUs (Intel Xeon).", "semicore r²SCAN ground state, with core levels and field gradients, in VASP (174 atoms): 2,323 s on 16 vCPUs (AMD EPYC)."]}